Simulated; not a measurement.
{"material": "A free film of monoclinic (P2₁/c) Hf0.5Zr0.5O2 with (111) faces, 5 layers of cations thick, at its crystal's own lattice, with 3 × (NH3 taken up) on each face of the cell", "series": ["A free film of monoclinic (P2₁/c) Hf0.5Zr0.5O2 with (111) faces, 5 layers of cations thick, at its crystal's own lattice, with both faces ended alike. What changes is the ending.", "A free film of a compound in the phase monoclinic (P2₁/c) with (111) faces, 5 layers of cations thick, at its crystal's own lattice, with 3 × (NH3 taken up) on each face of the cell. What changes is the compound.", "A free film of Hf0.5Zr0.5O2 with faces that come from the fluorite cube's {111}, 5 layers of cations thick, at its crystal's own lattice, with 3 × (NH3 taken up) on each face of the cell. What changes is the phase and its face.", "A free film of monoclinic (P2₁/c) Hf0.5Zr0.5O2 with (111) faces, 5 layers of cations thick, at its crystal's own lattice, with n × (NH3 taken up) on each face of the cell. What changes is the number n."], "method": "Plane-wave PAW DFT in VASP 6.6.1, with static nuclei and a 600 eV cutoff, on a neutral periodic film of Zr10Hf10O40H18N6 with 14 Å of vacuum and a dipole correction. It was cut from the crystal's r²SCAN+rVV10 structure (indexed on a cell of 5.107, 5.209 and 5.268 Å at 90.0°, 99.2° and 90.0°), with a face of 7.295 × 7.409 Å at 115.0°. Hf and Zr fill alternate planes, which cross the film. Energies are on a 1×2 k-mesh that is shifted off Γ. Levels are on a 2×2 one with Γ, which can miss a band's edge, and so are HSE06's energies, as differences from r²SCAN+rVV10's. One-shot HSE06 is HSE06's energy and levels on r²SCAN+rVV10's orbitals, without self-consistency. There is no vibrational energy, substrate or electrode. The learned potential PET-MAD, with an electrostatic term of ours, relaxed 1615 arrangements of a face on 1 cut of the crystal, with the inside held, and then 48 whole films. It also relaxed 1 start made from the forms that like films take at another thickness or strain, in a smaller cell or in a like compound, or from its own with Hf and Zr exchanged. This film comes from such a start. With steps from PET-MAD, r²SCAN+rVV10 relaxed 5 structures, and this is the lowest that keeps the phase. The others ended +0.18, +0.18, +0.21 and +0.39 eV from it. No larger cell was searched, and no other phase unless this film or a like one fell into it. Every atom was free, with no symmetry. The other functionals' values are single points on that structure and on its crystal's. By our own marks, a film keeps its phase if at most a twentieth of its middle layers' bonds break, as few are new, and as vectors they lie within 0.42 Å of the crystal's on average. A bond that moves by over 1.2 Å counts as broken.", "known_errors": ["r²SCAN+rVV10's adsorption energies of water, with no vibrations, against 10 heats measured on oxides' powders: 39% off on average (our mark is 25%), and 10 are too large in size; the changes between them are 59% off (mark 50%), and 26 of 33 go the right way. This missed our marks.", "r²SCAN+rVV10's adsorption energies of water and ammonia, with no vibrations, against 6 from thermal desorption off single faces of TiO2 and MgO: 24% off on average (our mark is 25%), and 5 are too large in size; the changes between them are 40% off (mark 50%), and 6 of 6 go the right way. This met our marks.", "r²SCAN+rVV10's surface energies with water, against 7 measured on powders: 62% off on average (our mark is 25%), and 0 are too large in size; the changes between them are 92% off (mark 50%), and 13 of 17 go the right way. This missed our marks.", "The crystals' ionisation energies in HSE06, one-shot or self-consistent, against 9 from photoemission on oxides and GaN: 7% off on average (our mark is 10%), and 3 are too large in size; the changes between them are 71% off (mark 50%), and 24 of 27 go the right way. This missed our marks.", "A search with twice the effort, from another seed, found a lower form, by over 0.02 J/m², in 3 of 34 films with an ending or moved ions that keep their phase. The largest gain was 0.09 J/m², or 8% of their mean surface energy.", "The records give the forms so found, but a film with no such start may have missed as much.", "With hydrogen on the faces, the levels depend on which of several nearly tied arrangements is lowest. In 33 of our first 94 watered films with several forms, those within 0.1 eV of each other differed by over 0.5 eV in the vacuum's step, and by up to 1.9 eV, or 30% of an ionisation energy.", "In PBEsol, Quantum ESPRESSO's energies for each area differ from VASP's by 1.1% on average, in 82 of our bare films.", "On average over the 306 of our bare Hf0.5Zr0.5O2 films that had both, one-shot HSE06 differs from self-consistent HSE06 by 0.2% in the energy for each area, +0.05 eV (+0.6%) in the ionisation energy and +0.13 eV (+2.4%) in the gap."], "thickness_at_the_crystal's_density_nm": 1.41, "r²SCAN+rVV10_phase": "Of the 56 bonds that its middle has as cut, it has broken 0, and it has made 0 new. As vectors they lie 0.04 Å from the crystal's. The coordination there is 6.7. So it keeps its phase.", "energies": {"about": "The film's energy over that of its crystal and the gases, for the area of its two faces, so it's their mean. The cell takes up 6 NH3, as free molecules at 0 K.", "surface_energy_J_per_m2": {"r²SCAN+rVV10": 0.488, "r²SCAN": 0.427, "PBEsol": 0.329, "LDA": 0.192, "one-shot HSE06": 0.474, "spread_as_percent_of_the_main_value": 61}, "the_compound's_usual_phase": "monoclinic (P2₁/c)", "the_film's_energy_over_that_phase's_crystal_and_the_gases_meV_per_cation": {"r²SCAN+rVV10": 149.3, "r²SCAN": 130.5, "PBEsol": 100.6, "LDA": 58.7, "one-shot HSE06": 144.8}, "coverage": "6.12 × (NH3 taken up) per nm²", "energy_of_the_change_from_the_bare_film_eV": {"for": "each (NH3 taken up)", "r²SCAN+rVV10": -1.177, "r²SCAN": -1.002, "PBEsol": -1.03, "LDA": -1.413, "one-shot HSE06": -0.836, "methods_agree_on_the_sign": "yes"}}, "r²SCAN+rVV10_stress": {"about": "The film's stress beyond its crystal's, as the mean of its two faces. It's positive where a face would shrink, and x is along the cell's first axis.", "surface_stress_N_per_m": {"xx": 2.58, "yy": 0.2, "xy": -0.62}}, "levels_eV": {"the_top's_vacuum_over_the_bottom's": {"r²SCAN+rVV10": 0.0, "r²SCAN": 0.0, "PBEsol": 0.01, "LDA": 0.0}, "about_the_edges": "Against the vacuum beside each face. The film's own edges are its last filled and first empty levels, wherever in the film they lie. The crystal's edges are those of the bulk, placed by the mean potential at the middle layers' cations, so they leave out surface states and confinement.", "the_film's_own_edges": {"r²SCAN+rVV10": {"top": {"ionisation_energy": 4.5, "electron_affinity": 0.65}, "bottom": {"ionisation_energy": 4.5, "electron_affinity": 0.65}, "gap": 3.85}, "one-shot HSE06": {"top": {"ionisation_energy": 5.23, "electron_affinity": 0.69}, "bottom": {"ionisation_energy": 5.23, "electron_affinity": 0.69}, "gap": 4.54}}, "the_crystal's_edges": {"r²SCAN+rVV10": {"top": {"ionisation_energy": 4.5, "electron_affinity": 0.23}, "bottom": {"ionisation_energy": 4.5, "electron_affinity": 0.23}, "gap": 4.27}, "one-shot HSE06": {"top": {"ionisation_energy": 5.23, "electron_affinity": -0.21}, "bottom": {"ionisation_energy": 5.23, "electron_affinity": -0.22}, "gap": 5.45}}, "change_in_the_crystal's_ionisation_energy_from_the_bare_film_as_the_faces'_mean": {"r²SCAN+rVV10": -2.78, "one-shot HSE06": -2.78, "methods_agree_on_the_sign": "yes"}}, "r²SCAN+rVV10_structure": {"about": "Coordinations are Hoppe's effective ones, with their weighted bond lengths. An anion's charge is Bader's, with its hydrogens'. A face's anions are those down to 1.2 Å under its outer layer of cations.", "space_group_within_0.05_A": "P1", "its_cut_leaves_two_like_faces": true, "the_crystal": {"coordination": 6.7, "bond_A": 2.134, "bader_charge_e": 2.66, "anions": ["4 O on 3 cations at 2.09 Å, -1.31 e", "4 O on 4 cations at 2.20 Å, -1.36 e"]}, "layers_of_cations_from_the_top": {"coordination": [6.3, 6.7, 6.7, 6.7, 6.3], "bond_A": [2.14, 2.132, 2.133, 2.132, 2.138], "bader_charge_e": [2.63, 2.66, 2.66, 2.66, 2.63]}, "spacings_between_them_A": [2.824, 2.83, 2.831, 2.825], "their_changes_from_the_crystal's_percent": [0.0, 0.2, 0.3, 0.0], "each_face's_anions_and_any_foreign_ones_inside": {"top": ["3 NH3 on 1 cation at 2.40 Å, +0.03 e", "2 O on 2 cations at 2.05 Å, -1.31 e", "4 O on 3 cations at 2.13 Å, -1.33 e", "2 O on 4 cations at 2.20 Å, -1.35 e"], "bottom": ["3 NH3 on 1 cation at 2.39 Å, +0.03 e", "2 O on 2 cations at 2.06 Å, -1.31 e", "4 O on 3 cations at 2.14 Å, -1.33 e", "2 O on 4 cations at 2.20 Å, -1.35 e"]}, "cell_A": [[7.295, 0.0, 0.0], [-3.13, 6.715, 0.0], [0.0, 0.0, 31.6]], "fractional_positions": {"H": "0.8416 0.1198 0.7790; 0.8653 0.9115 0.7688; 0.4249 0.5738 0.7649; 0.7093 0.5699 0.7613; 0.7667 0.3777 0.7584; 0.0457 0.1261 0.7542; 0.2218 0.6040 0.7531; 0.5458 0.3576 0.7375; 0.4448 0.7767 0.7359; 0.1192 0.3841 0.2656; 0.0140 0.7945 0.2652; 0.3454 0.5571 0.2502; 0.5088 0.0243 0.2470; 0.8519 0.5728 0.2450; 0.7938 0.7652 0.2422; 0.1458 0.5932 0.2382; 0.6860 0.2348 0.2294; 0.7069 0.0241 0.2210", "N": "0.8918 0.0486 0.7578; 0.6989 0.4533 0.7431; 0.3612 0.6265 0.7425; 0.2053 0.5348 0.2603; 0.8612 0.6969 0.2600; 0.6618 0.1008 0.2419", "O": "0.3115 0.2339 0.7182; 0.9834 0.3563 0.7063; 0.5304 0.9927 0.7046; 0.9592 0.8455 0.6971; 0.1871 0.6823 0.6636; 0.5767 0.5314 0.6611; 0.1194 0.1650 0.6483; 0.7650 0.2688 0.6429; 0.7021 0.9079 0.6284; 0.3489 0.0114 0.6191; 0.8991 0.6538 0.6125; 0.2999 0.5014 0.6069; 0.5380 0.3378 0.5737; 0.9373 0.1756 0.5668; 0.4857 0.8244 0.5618; 0.1445 0.9285 0.5523; 0.0573 0.5609 0.5386; 0.7136 0.6700 0.5314; 0.2618 0.3204 0.5218; 0.6612 0.1626 0.5171; 0.9017 0.9953 0.4841; 0.3008 0.8321 0.4786; 0.8480 0.4830 0.4709; 0.5102 0.5919 0.4632; 0.4234 0.2245 0.4494; 0.0752 0.3279 0.4404; 0.6246 0.9752 0.4334; 0.0251 0.8205 0.4276; 0.2623 0.6562 0.3945; 0.6639 0.5001 0.3882; 0.2127 0.1424 0.3829; 0.8640 0.2445 0.3733; 0.8026 0.8844 0.3585; 0.4408 0.9877 0.3537; 0.9860 0.6206 0.3392; 0.3766 0.4770 0.3380; 0.6034 0.3129 0.3041; 0.5781 0.7975 0.2956; 0.0312 0.1632 0.2956; 0.2522 0.9196 0.2834", "Hf": "0.8123 0.0627 0.6838; 0.2639 0.9951 0.6817; 0.6214 0.6467 0.5969; 0.1863 0.7164 0.5924; 0.9829 0.3050 0.5050; 0.5500 0.3797 0.5036; 0.3480 0.9648 0.4175; 0.9089 0.0347 0.4134; 0.7000 0.6146 0.3261; 0.2868 0.7121 0.3246", "Zr": "0.2763 0.4428 0.6776; 0.8630 0.5422 0.6758; 0.6542 0.1204 0.5882; 0.2140 0.1901 0.5839; 0.0133 0.7755 0.4980; 0.5794 0.8494 0.4965; 0.3768 0.4385 0.4092; 0.9403 0.5066 0.4046; 0.2975 0.1589 0.3193; 0.7507 0.0925 0.3171"}}, "run_times": ["a crystal's r²SCAN+rVV10 relaxation in VASP, with steps from PET-MAD (12 atoms): 255 s on 16 vCPUs (AMD EPYC).", "a search of the faces with the learned potential PET-MAD, 5 runs (60 to 84 atoms): 207 to 1,526 s each on 16 vCPUs (AMD EPYC, Intel Xeon).", "a film's r²SCAN+rVV10 relaxation in VASP, with steps from PET-MAD, 7 runs (60 to 84 atoms): 554 to 2,299 s each on 16 vCPUs (AMD EPYC, Intel Xeon).", "relaxations with the learned potential PET-MAD, 4 runs (60 to 84 atoms): 35 to 81 s each on 8 vCPUs (AMD EPYC, Intel Xeon).", "a film's single points in VASP, in r²SCAN+rVV10, r²SCAN, PBEsol and the LDA, with Bader's charges by critic2, 2 runs (60 to 84 atoms): 1,154 to 2,036 s each on 16 vCPUs (Intel Xeon).", "a film's one-shot HSE06 single point in VASP, after one in r²SCAN+rVV10 (84 atoms): 1,132 s on 32 vCPUs (Intel Xeon).", "a crystal's single points in VASP, in r²SCAN+rVV10, r²SCAN, PBEsol and the LDA, with Bader's charges by critic2 (12 atoms): 268 s on 8 vCPUs (AMD EPYC).", "a crystal's one-shot HSE06 single point in VASP, after one in r²SCAN+rVV10, 2 runs (12 atoms): 210 to 264 s each on 8 vCPUs (AMD EPYC).", "a crystal's single points in VASP, in r²SCAN+rVV10, r²SCAN, PBEsol and the LDA, with Bader's charges by critic2 (12 atoms): 322 s on 16 vCPUs (AMD EPYC).", "a film's one-shot HSE06 single point in VASP, after one in r²SCAN+rVV10 (60 atoms): 1,545 s on 16 vCPUs (AMD EPYC).", "a molecule's r²SCAN+rVV10 relaxation in VASP, and its single points in the other functionals (4 atoms): 344 s on 16 vCPUs (Intel Xeon)."]}